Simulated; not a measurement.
{"formula": "Ca5Pt", "space_group": "C2/m", "property": "electric field gradients and quadrupole couplings", "method": {"name": "r²SCAN", "program": "dft", "known_error": "These runs use the DFT code's usual PAW data, as the ground state did."}, "notes": ["The gradients are for atoms at rest. Vzz is the tensor's principal value of largest size. A coupling is the size of eQVzz/h, for the isotope's tabulated quadrupole moment Q (Stone, IAEA, INDC(NDS)-0833, 2021). A site's number counts its element's sites in the structure's order.", "Spin–orbit coupling is left out, which can move the gradients at and beside Pt. In our tests it moved some heavy elements' by next to nothing, and Bi's in Bi₂Se₃ by over half.", "We haven't compared a gradient at Pt with measurement, so the known error doesn't cover it.", "The gradients are those of the magnetic state, whose order, uneven filling of the orbitals or slight distortion can give a site a gradient or an asymmetry that the structure's symmetry forbids. Where it makes a site's atoms differ, the largest is given. An NQR line leaves out the hyperfine field of that order, which would split it."], "caution": "Some of these results are doubtful; see the notes after them.", "values": {"sites": {"Ca1": {"Vzz_1e21_V_per_m2": -0.47, "asymmetry": 0.79, "isotope": "43Ca", "quadrupole_coupling_size_MHz": 0.466, "highest_NQR_line_MHz": 0.093}, "Ca2": {"Vzz_1e21_V_per_m2": 0.8, "asymmetry": 0.93, "isotope": "43Ca", "quadrupole_coupling_size_MHz": 0.788, "highest_NQR_line_MHz": 0.153}, "Ca3": {"Vzz_1e21_V_per_m2": 2.43, "asymmetry": 0.16, "isotope": "43Ca", "quadrupole_coupling_size_MHz": 2.4, "highest_NQR_line_MHz": 0.513}, "Pt": {"Vzz_1e21_V_per_m2": -18.7, "asymmetry": 0.04, "Vzz_axis": "at 88° to its shortest bond (to Ca)"}}}, "structure": {"cell": {"a": 13.099, "b": 3.711, "c": 9.446, "beta": 114.2}, "sites": [["Ca", "2a", 0, 0, 0], ["Ca", "4i", 0.332, 0, 0.2271], ["Ca", "4i", 0.3826, 0, 0.6163], ["Pt", "2c", 0, 0, 0.5]], "relaxed_in": "r²SCAN", "starting_structure": "a calculated one from the Alexandria database"}, "ground_state": {"method": "r²SCAN", "program": "dft", "energy_above_hull_meV_per_atom": 96, "magnetic_order": "ferromagnetic", "kind_of_order_is_decided_in_this_method": false}, "notes_on_the_results": {"notes": ["The gradient at Pt is what is left of large parts that cancel.", "At Ca1, Ca2 and Ca3, a coarser mesh of k-points may change the gradient by up to a quarter, or by 0.04 × 10²¹ V/m² where it is small.", "Where the asymmetry is near 1, Vzz's sign and axis say little.", "The remaining notes are on the crystal's structure and ground state.", "The crystal lies 96 meV per atom above another structure of this formula, one built by analogy with a form of Ca₅Ir, in space group Pnma.", "The magnetic order is undecided, since no order with opposed spins was tried. DFT often gives a metal weak moments that the real one lacks, so this one's may not be real.", "The moments vanish in a run with spin–orbit coupling, so the magnetic order that is given may exist only without it."]}, "run_times": {"this_property": ["r²SCAN single point with electric field gradients (6 atoms, 2,100 k-points, spin-polarised): 3.8 min on 16 vCPUs (Intel Xeon).", "r²SCAN single point with electric field gradients on a coarser k-mesh as a check (6 atoms, 960 k-points, spin-polarised): 1.9 min on 16 vCPUs (Intel Xeon).", "Together these used 92 vCPU-minutes."]}}